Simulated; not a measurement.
{"formula": "SrY2Ir9", "space_group": "R-3m", "property": "relaxed structure and formation energy", "method": {"name": "r²SCAN", "program": "our DFT code", "known_error": "On alloys and other crystals with few anions or none in our tests, it missed measured formation enthalpies by 0.05 eV per atom and volumes by 1.5% on average. Its competing phases and elements may have used any of our builds. Put on one zero, their energies agreed within 0.13 meV per atom in nine of ten, but about one magnetic run in fifty ended in another state."}, "notes": ["A learned potential took the relaxation's first steps, and DFT finished it. No distortion of lower symmetry was looked for, except any that an order of spins or orbitals brings, so the crystal may be unstable against one.", "The values with spin–orbit coupling rest on a further run, with no atom moved. All the others leave it out. In our tests on six compounds, our DFT code and VASP differed by 0.01 eV per atom on average in the coupling's effect on the formation energy.", "The hull is built from a list of measured and predicted phases of these elements, in the same method. Most of those were relaxed by a learned potential and then loosely by DFT, which in a few left the potential's cell as it was.", "In our tests the cohesive energies of 22 transition metals missed by 0.4 eV per atom on average, and a compound carries its elements' errors in proportion.", "The states at the Fermi level are averaged over about 0.1 eV.", "A label such as Ir1 counts that element's sites, in the structure's order.", "The formation energy is relative to fcc Sr (ferromagnetic in r²SCAN, unlike the real metal; the moments lower that metal by about 8 meV per Sr atom), hcp Y (ferromagnetic in r²SCAN, unlike the real metal; the moments lower that metal by about 40 meV per Y atom) and fcc Ir.", "Our list of phases has no other structure of this formula, so none was compared."], "structure": {"cell": {"a": 5.333, "c": 26.025}, "sites": [["Sr", "3a", 0, 0, 0], ["Y", "6c", 0, 0, 0.1387], ["Ir", "3b", 0, 0, 0.5], ["Ir", "6c", 0, 0, 0.3322], ["Ir", "18h", 0.1656, 0.8344, 0.4155]], "relaxed_in": "r²SCAN", "before_relaxation": {"source": "a calculated one from the Alexandria database", "space_group": "R-3m", "cell": {"a": 5.37, "c": 26.173}, "sites": [["Sr", "3a", 0, 0, 0], ["Y", "6c", 0, 0, 0.1389], ["Ir", "3b", 0, 0, 0.5], ["Ir", "6c", 0, 0, 0.3326], ["Ir", "18h", 0.1662, 0.8338, 0.4158]]}}, "values": {"formation_energy_eV_per_atom": -0.508, "energy_above_hull_meV_per_atom": 23, "cohesive_energy_eV_per_atom": 6.69, "band_gap_eV": 0.0, "states_at_fermi_level_per_eV_per_atom": 0.92, "unenhanced_sommerfeld_coefficient_mJ_per_K2_per_mol_of_atoms": 2.17, "density_g_per_cm3": 15.51, "volume_Å3_per_atom": 17.81, "magnetic_order": "none", "formation_energy_with_spin_orbit_eV_per_atom": -0.522, "band_gap_with_spin_orbit_eV": 0.0, "states_at_fermi_level_with_spin_orbit_per_eV_per_atom": 0.92, "dimensions_of_bonding": 3, "is_polar": false, "nearest_neighbours_Å": {"Ir–Ir": 2.62, "Y–Ir": 3.05, "Sr–Ir": 3.08}, "neighbours": {"Sr": "18 Ir (6 at 3.08 and 12 at 3.42 Å) and 2 Y at 3.61 Å", "Y": "12 Ir (6 at 3.05, 3 at 3.16 and 3 at 3.31 Å), 3 Y at 3.41 Å and 1 Sr at 3.61 Å", "Ir1": "6 Ir at 2.68 Å and 6 Y at 3.16 Å [icosahedron]", "Ir2": "9 Ir (3 at 2.62, 3 at 2.65 and 3 at 3.08 Å) and 3 Sr at 3.08 Å", "Ir3": "7 Ir (1 at 2.62, 3 at 2.65 and 3 at 2.68 Å), 3 Y (2 at 3.05 and 1 at 3.31 Å) and 2 Sr at 3.42 Å [icosahedron]"}, "lowest_mixture_of_other_formulas": [{"formula": "YIr2", "space_group": "Fd-3m", "share_of_atoms": 0.5, "formation_energy_eV_per_atom": -0.872, "structure_is_from": "the Materials Project"}, {"formula": "SrIr2", "space_group": "P4_132", "share_of_atoms": 0.25, "formation_energy_eV_per_atom": -0.379, "structure_is_from": "our own calculations"}, {"formula": "Ir", "share_of_atoms": 0.25}], "energy_above_that_mixture_meV_per_atom": 23}, "notes_on_the_results": {"notes": ["No lower state came from starting with parallel or opposed spins. The first, coarse run had moments, which died in the relaxation."]}, "run_times": {"relaxation_and_ground_state": ["The learned potential PET-MAD, first guess at the structure, which DFT may not use (12 atoms): 16 s on 4 vCPUs (AMD EPYC).", "Our DFT code, r²SCAN single point, 16 runs (12 atoms): from 11 s (49 k-points, spin-polarised) to 38 s (196 k-points, spin-polarised, light settings) on 4 vCPUs (AMD EPYC), summing to 6.4 min.", "Our DFT code, r²SCAN single point, 4 runs (spin-polarised, light settings): from 20 s (24 atoms, 98 k-points) to 33 s (24 atoms, 100 k-points) on 16 vCPUs, summing to 1.7 min.", "Our DFT code, r²SCAN relaxation, 2 runs (12 atoms, 196 k-points, spin-polarised, 6 steps): 22 to 23 s each on 16 vCPUs (AMD EPYC).", "Our DFT code, r²SCAN single point with band energies (12 atoms, 242 k-points, bands at 150 k-points): 13 s on 16 vCPUs (AMD EPYC).", "Our DFT code, r²SCAN single point with density of states (12 atoms, 108 k-points, 864-point k-mesh for the density of states): 10 s on 16 vCPUs (Intel Xeon).", "Our DFT code, r²SCAN+SOC single point with density of states (12 atoms, 108 k-points, 864-point k-mesh for the density of states): 29 s on 16 vCPUs (AMD EPYC).", "Together these used 80 vCPU-minutes."]}}